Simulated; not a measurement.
{"formula": "InGa6Sn2", "space_group": "C2/m", "property": "plasma frequency and Fermi velocity", "method": {"name": "r²SCAN", "program": "The DFT code and BoltzTraP2 26.3.1", "known_error": "In our tests on 28 metals, its plasma frequencies missed the measured ones by 13% in the median and were mostly too high, most of all in the magnets Fe and FeSn, at 1.7 and 2.6 times the measured."}, "notes": ["BoltzTraP2 interpolated the bands from 6161 irreducible k-points. The sums over the Fermi surface are at 300 K, without spin–orbit coupling. The plasma frequency is Drude's, unscreened. All electrons are taken to have one mean free path λ, which isn't calculated. Correlations that make electrons heavier are left out.", "The remaining notes are on the crystal's structure and ground state.", "r²SCAN puts grey tin, the reference for Sn, about 0.1 eV per atom too far below white tin, the metal (against the real difference in Mehl et al., arXiv:2010.07168). So a metal's formation energy can be about 0.1 eV too high for each Sn atom, as our fit to measured intermetallics also finds, with a wide scatter. That changes its energy above the hull only where elemental Sn is a competing phase."], "caution": "The crystal's structure or ground state is in some doubt; see the notes after the results.", "structure": {"cell": {"a": 12.677, "b": 6.879, "c": 4.793, "beta": 82.56}, "sites": [["In", "2a", 0, 0, 0], ["Ga", "4h", 0, 0.2978, 0.5], ["Ga", "8j", 0.1777, 0.1955, 0.6925], ["Sn", "4i", 0.3548, 0, 0.9261]], "relaxed_in": "r²SCAN", "starting_structure": "a calculated one from the Alexandria database"}, "values": {"plasma_frequency_eV": 5.39, "rms_fermi_velocity_1e5_m_per_s": 8.47, "resistivity_times_mean_free_path_1e-16_ohm_m2": 15.4, "lowest_plasma_frequency_eV": 4.66, "highest_plasma_frequency_eV": 6.45, "resistivity_times_mean_free_path_along_best_axis_1e-16_ohm_m2": 11.4, "resistivity_times_mean_free_path_along_worst_axis_1e-16_ohm_m2": 20.3}, "ground_state": {"method": "r²SCAN", "program": "dft", "energy_above_hull_meV_per_atom": 131, "magnetic_order": "none"}, "notes_on_the_results": {"notes": ["The plasma frequency is 6.45 eV at 10° from the normal to the bc plane, 4.89 along b and 4.66 at 10° from c, with a root mean square of 5.39. On their own k-mesh, these sums have 0.36 states per eV and atom at the Fermi level.", "The resistivity times λ is 11.4 × 10⁻¹⁶ Ω m² at 14° from the normal to the bc plane, 17.3 along b and 20.3 at 14° from c, with a harmonic mean of 15.4.", "The remaining notes are on the crystal's structure and ground state.", "The crystal's relaxation moved far from the starting structure."]}, "run_times": {"this_property": ["r²SCAN single point with band energies, 11 runs (9 atoms, 216 k-points): from 9 s (bands at 320 k-points) to 78 s (bands at 2,107 k-points) on 16 vCPUs, summing to 5.7 min.", "BoltzTraP2, band interpolation and Boltzmann transport, 4 runs (9 atoms, 5 bands): from 7 s (114 irreducible k-points) to 24 s (2,107 irreducible k-points) on 4 vCPUs (AMD EPYC), summing to 51 s.", "BoltzTraP2, band interpolation and Boltzmann transport (9 atoms, 5 bands, 6,161 irreducible k-points): 1.7 min on 32 vCPUs (Intel Xeon).", "Together these used 2.5 vCPU-hours."]}}